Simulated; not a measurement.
{"formula": "LaAlO3", "space_group": "R-3c", "property": "a dopant's or impurity's charge states, levels and formation energy", "of": {"defect": "Er on La's site"}, "series": ["Guests on La's site in LaAlO3 (R-3c)", "Er on La's site in different crystals"], "results": {"r²SCAN": {"method": {"name": "r²SCAN supercell at one k-point, searched from several starting structures in PBEsol, corrected for its size, and set against HSE06's band edges, with the 4f electrons of Er held in the core, as many as Er³⁺ has", "program": "VASP 6.6.1 for the supercells and the alignment of the band edges, and our DFT code for the host's permittivities, gap in HSE06 and competing phases, with our own scripts for the search, the relaxations and the size correction", "known_error": "As it's run here, against 16 measured levels of s and p elements on a site (12 in Si or Ge), this method was 0.09 eV off on average, or 7% of the gap (34% at worst), where guessing mid-gap is 31% off. That passed our mark. It gave no value for 2 more. The tests of the method as it's run here weren't blind: the calculation, and our rules for which values count, were refined after results on those cases had been seen, though nothing was fitted to them. Any level at which the 4f shell of Er gains or loses an electron is missing, and so is any charge that needs one. Formation energies were checked only for 8 interstitial 3d metals in Si, and were 0.43 eV (16%) from measured ones on average, and mostly too low.", "formation_energies": "They are VASP's, all raised by 0.09 eV, which is our DFT code's difference from it on single points at a charge of 0, each with its own elements. That is because VASP's PAW files here are lighter."}, "values": {"host_band_gap_in_HSE06_eV": 5.32, "stable_charges": [0], "further_charges_may_be_stable": true, "transition_levels": [], "formation_energy_with_fermi_level_at_valence_band_top_eV": {"0": 0.5}, "formation_energy_with_fermi_level_in_mid_gap_eV": 0.5, "growth_for_these_energies": {"chemical_potentials_from_elements_at_0_K_eV": {"Er": 0.0, "La": 0.0}}}, "bader_charges": {"method": "Bader's partition of r²SCAN's density in our DFT code, on VASP's structures and spins, in units of e. They are usually much smaller than formal charges.", "by_the_cell's_charge": {"+2": {"guest": 2.24, "atom_that_it_replaces": 2.15, "nearest_neighbours": [{"element": "O", "count": 7, "mean_charge": -1.47, "in_the_perfect_crystal": -1.58}]}, "0": {"guest": 2.23, "atom_that_it_replaces": 2.15, "nearest_neighbours": [{"element": "O", "count": 11, "mean_charge": -1.59, "in_the_perfect_crystal": -1.58}]}}}, "second_code": {"method": "Our DFT code repeated the stable states in r²SCAN as single points on VASP's structures and spins, with its own PAW files and its own energies of the elements. It then searched each for a lower electronic state, with the spin free and the atoms held. The structures, the band edges, any change in a larger supercell and any hydrogen-like estimate are taken from the first calculation, so those aren't checked. For a localised carrier only the closed shell at its structure was repeated, since its energy is taken from that.", "formation_energy_from_the_elements_in_mid_gap": {"VASP_eV": 0.42, "dft_eV": 0.5, "difference_as_percent": 21.2}, "search_by_charge": {"+2": "It found no state more than 0.05 eV lower.", "0": "It found no state more than 0.05 eV lower."}}}, "HSE06": {"method": {"name": "HSE06 supercell at one k-point, with the atoms relaxed from where r²SCAN left them after a search in PBEsol, and corrected for its size, with the 4f electrons of Er held in the core, as many as Er³⁺ has", "program": "Our DFT code, after the semilocal runs in VASP 6.6.1, with our own scripts for the search, the relaxations and the size correction", "known_error": "As it's run here, against 18 measured levels of s and p elements on a site (13 in Si or Ge), this method was 0.08 eV off on average, or 9% of the gap (36% at worst), and mostly too high, where guessing mid-gap is 32% off. That passed our mark. The tests of the method as it's run here weren't blind: the calculation, and our rules for which values count, were refined after results on those cases had been seen, though nothing was fitted to them. Any level at which the 4f shell of Er gains or loses an electron is missing, and so is any charge that needs one."}, "values": {"stable_charges": null, "transition_levels": null}}, "DD-RSH-CAM": {"method": {"name": "DD-RSH-CAM supercell at one k-point, with the atoms relaxed from where r²SCAN left them after a search in PBEsol, and corrected for its size, with the 4f electrons of Er held in the core, as many as Er³⁺ has", "program": "Our DFT code, after the semilocal runs in VASP 6.6.1, with our own scripts for the search, the relaxations and the size correction", "known_error": "As it's run here, against 16 measured levels of s and p elements on a site (13 in Si or Ge), this method was 0.10 eV off on average, or 10% of the gap (42% at worst), and mostly too high, where guessing mid-gap is 31% off. That passed our mark. It gave no value for 2 more. The tests of the method as it's run here weren't blind: the calculation, and our rules for which values count, were refined after results on those cases had been seen, though nothing was fitted to them. Any level at which the 4f shell of Er gains or loses an electron is missing, and so is any charge that needs one."}, "values": {"host_band_gap_eV": 6.42, "stable_charges": null, "transition_levels": [{"charges": "+2/0", "above_valence_band_eV": null, "below_conduction_band_eV": null}]}}}, "agreement": "This defect has settled charges or levels only in r²SCAN, so no other functional confirms them.", "formation_energy_from_the_elements_in_mid_gap": {"about": "The guest comes from its element at 0 K, and any atom that it replaces returns to its own, so no compound limits their chemical potentials. The Fermi level is in the middle of HSE06's gap, and each method has its own lowest charge there. The elements have r²SCAN's structures and magnetic orders in each method, but for weak moments and moves worth under 0.05 eV, and any change that r²SCAN found in a larger supercell is added in each. Unless it's noted otherwise, the r²SCAN and rev-vdW-DF2 values are VASP's, shifted by our DFT code's difference from it on single points in r²SCAN. The HSE06 value comes from the same code and supercells as its levels, with no dispersion forces. The rev-vdW-DF2 value comes from single points in VASP on r²SCAN's structures and spins, at each charge within 0.5 eV of the lowest in r²SCAN. HSE06's and rev-vdW-DF2's formation energies haven't been checked against measurements. The 4f electrons of Er are held in the core, in the metal too, which may move all these values alike by some tenths of an eV.", "r²SCAN": {"program": "VASP, shifted towards our DFT code", "charge": 0, "energy_eV": 0.5}, "HSE06": {"no_value": "It isn't settled in this method."}, "rev-vdW-DF2": {"program": "VASP, shifted towards our DFT code", "charge": 0, "energy_eV": 0.47}, "agreement": {"on_the_sign": "they agree", "spread_eV": 0.03, "spread_as_percent_of_the_mean_size": 6}}, "explaining_quantities": {"about": "These are for the first supercell, and the charges that came out stable, except those whose energy is only an estimate. Each functional relaxes from the last one's structure, and stops once it's predicted to gain under 8 meV more (16 in r²SCAN, after its first step), so distances may be a few hundredths of an Å off its own minimum, or still the last one's. One k-point can split bonds that should be equal, by as much as 6% for a soft centre in a narrow gap, and so a splitting of that size doesn't show a real distortion. A guest's move off its site may be false too. Orbitals are Kohn–Sham ones at the supercell's one k-point, which misses the band edges, and count from that functional's own valence-band top with no correction for the cell's charge, so they aren't transition levels. The nearest atoms needn't all be bonded.", "host_band_edges_on_r²SCAN's_structure_with_the_mean_potentials_aligned": {"r²SCAN": {"valence_band_top_eV": 0.0, "conduction_band_bottom_eV": 4.39}, "HSE06": {"valence_band_top_eV": -0.78, "conduction_band_bottom_eV": 4.54}}, "host_static_permittivity_in_r²SCAN_principal_values": [26.1, 26.1, 29.2], "r²SCAN": {"moments_and_shares": "within VASP's atomic spheres", "nearest_atoms_of_the_replaced_atom_Å": {"O": [2.52, 2.52, 2.52, 2.68, 2.68, 2.68, 2.68, 2.68, 2.68, 2.84, 2.85, 2.85]}, "by_charge": {"+2": {"is_settled": false, "nearest_atoms_Å": {"O": [2.28, 2.33, 2.36, 2.38, 2.39, 2.42, 2.52, 2.81, 2.81, 2.83, 2.96], "Al": [2.98]}, "guest_off_its_site_Å": 0.34, "largest_move_of_a_host_atom_Å": 1.14, "the_cell's_moment_μB": 0, "highest_filled_orbital": {"eV": -0.15, "percent_on_the_guest": 0}, "lowest_empty_orbital": {"eV": 2.93, "percent_on_the_guest": 0}}, "+1": {"is_settled": false, "nearest_atoms_Å": {"O": [2.37, 2.4, 2.41, 2.42, 2.45, 2.49, 2.66, 2.82, 2.82, 2.9, 2.95, 2.99]}, "guest_off_its_site_Å": 0.2, "largest_move_of_a_host_atom_Å": 0.4, "percent_of_the_trapped_carrier_on_the_guest": 0}, "0": {"nearest_atoms_Å": {"O": [2.37, 2.42, 2.42, 2.43, 2.43, 2.64, 2.7, 2.83, 2.85, 2.86, 2.88, 2.9]}, "guest_off_its_site_Å": 0.08, "largest_move_of_a_host_atom_Å": 0.43, "the_cell's_moment_μB": 0, "highest_filled_orbital": {"eV": -0.09, "percent_on_the_guest": 0}, "lowest_empty_orbital": {"eV": 4.76, "percent_on_the_guest": 5}}}}, "HSE06": {"moments_and_shares": "Hirshfeld's and Voronoi's, in our DFT code", "nearest_atoms_of_the_replaced_atom_Å": {"O": [2.49, 2.49, 2.5, 2.68, 2.68, 2.69, 2.69, 2.69, 2.69, 2.86, 2.88, 2.88]}, "by_charge": {"+2": {"is_settled": false, "nearest_atoms_Å": {"O": [2.31, 2.36, 2.37, 2.39, 2.4, 2.44, 2.49, 2.8, 2.82, 2.89, 2.97], "Al": [2.99]}, "guest_off_its_site_Å": 0.34, "largest_move_of_a_host_atom_Å": 1.17, "the_cell's_moment_μB": 0, "highest_filled_orbital": {"eV": -0.15, "percent_on_the_guest": 0}, "lowest_empty_orbital": {"eV": 4.93, "percent_on_the_guest": 0}}, "0": {"is_settled": false, "nearest_atoms_Å": {"O": [2.36, 2.41, 2.42, 2.44, 2.45, 2.67, 2.68, 2.85, 2.86, 2.87, 2.89, 2.9]}, "guest_off_its_site_Å": 0.07, "largest_move_of_a_host_atom_Å": 0.43, "the_cell's_moment_μB": 0, "highest_filled_orbital": {"eV": -0.1, "percent_on_the_guest": 0}, "lowest_empty_orbital": {"eV": 5.88, "percent_on_the_guest": 3}}}}, "DD-RSH-CAM": {"moments_and_shares": "Hirshfeld's and Voronoi's, in our DFT code", "nearest_atoms_of_the_replaced_atom_Å": {"O": [2.5, 2.51, 2.51, 2.68, 2.68, 2.68, 2.69, 2.69, 2.69, 2.86, 2.86, 2.87]}, "by_charge": {"+2": {"is_settled": false, "nearest_atoms_Å": {"O": [2.32, 2.35, 2.38, 2.4, 2.41, 2.45, 2.5, 2.79, 2.83, 2.86, 2.96], "Al": [3.0]}, "guest_off_its_site_Å": 0.33, "largest_move_of_a_host_atom_Å": 1.2, "the_cell's_moment_μB": 0, "highest_filled_orbital": {"eV": -0.15, "percent_on_the_guest": 0}, "lowest_empty_orbital": {"eV": 6.33, "percent_on_the_guest": 1}}, "0": {"is_settled": false, "nearest_atoms_Å": {"O": [2.38, 2.42, 2.43, 2.45, 2.45, 2.66, 2.68, 2.85, 2.85, 2.87, 2.88, 2.88]}, "guest_off_its_site_Å": 0.07, "largest_move_of_a_host_atom_Å": 0.41, "the_cell's_moment_μB": 0, "highest_filled_orbital": {"eV": -0.1, "percent_on_the_guest": 0}, "lowest_empty_orbital": {"eV": 6.91, "percent_on_the_guest": 3}}}}}, "structure": {"host": {"relaxed_in": "r²SCAN", "relaxed_by": "our DFT code", "cell": {"a": 5.369, "c": 13.111}, "sites": [["La", "6a", 0, 0, 0.25], ["Al", "6b", 0, 0, 0], ["O", "18e", 0.47, 0, 0.25]], "starting_structure": "a measured one from the Crystallography Open Database"}, "defect_in_r²SCAN": {"supercell_vectors_Å": [[-5.369, 3.1, 8.74], [-5.369, -3.1, -8.74], [0.0, -6.199, 8.74]], "the_16_nearest_atoms_from_the_guest_by_charge_Å": {"+2, not settled": [["O", 0.54, 1.83, -1.25], ["O", 1.21, -1.98, -0.25], ["O", -1.16, 1.04, 1.78], ["O", -1.41, -1.91, 0.02], ["O", -1.1, -0.34, -2.1], ["O", 0.12, -1.27, 2.06], ["O", 2.5, 0.31, -0.17], ["O", 1.47, 1.03, 2.15], ["O", 1.14, 2.57, -0.06], ["O", -2.79, 0.4, -0.23], ["O", 1.46, -0.53, -2.52], ["Al", -0.01, -2.82, 0.96], ["Al", 0.01, 0.31, 3.11], ["Al", -2.65, -1.19, -1.23], ["Al", 2.68, -1.23, -1.23], ["O", -1.54, 2.88, -0.2]], "+1, not settled": [["O", -1.07, 0.79, 1.96], ["O", -1.11, -0.73, -1.99], ["O", 1.27, -2.05, -0.01], ["O", 0.18, 1.55, -1.85], ["O", -1.32, -2.04, 0.27], ["O", 2.48, 0.23, 0.08], ["O", -2.65, 0.25, -0.06], ["O", 0.23, -1.49, 2.38], ["O", 1.55, -0.68, -2.26], ["O", 1.54, 0.85, 2.3], ["O", -1.36, 2.62, 0.04], ["O", 1.37, 2.65, 0.28], ["Al", -2.59, -1.4, -1.0], ["Al", 0.11, 0.15, -3.16], ["Al", 0.1, -2.95, 1.18], ["Al", 2.74, -1.42, -1.0]], "0": [["O", -1.18, 0.71, 1.93], ["O", 1.12, -2.14, -0.04], ["O", -1.21, -0.8, -1.94], ["O", 0.06, 1.45, -1.95], ["O", 2.43, 0.09, -0.03], ["O", 1.14, 2.36, 0.26], ["O", -1.51, -2.22, 0.26], ["O", 1.43, -0.8, -2.31], ["O", 0.08, -1.6, 2.36], ["O", -2.86, 0.1, -0.05], ["O", 1.45, 0.73, 2.38], ["O", -1.54, 2.45, -0.05], ["Al", -0.04, 0.02, -3.2], ["Al", 2.62, -1.52, -1.03], ["Al", 2.62, 1.57, 1.15], ["Al", -0.05, -3.05, 1.15]]}}}, "notes": {"on all the methods": ["Charges from +2 to −2 were calculated, in a supercell of 80 atoms whose images lie 10.7 Å apart. There, at one mean-value k-point, away from Γ, VASP relaxed 49 defect structures with PBEsol, and then, with r²SCAN, the best at each charge that the defect held. A relaxation stops, often at its first step in the second functional, once it is predicted to gain under 4 meV more in the first or 8 meV in the second (16 after its first step), and that gain is counted. One that runs out of steps may have up to 50 meV left. The size correction (after Kumagai and Oba) uses a static permittivity of 26 to 29 by axis. Of the structures in PBEsol, 24 began from random distortions, at charges of +2 and 0, and twelve of these came to no usable end. Where PBEsol left other forms near the best there, the lowest few were relaxed in r²SCAN too. Last, one in PBEsol began from the best structure of a nearby charge. That stage found no clearly lower state that is counted.", "With r²SCAN, VASP also ran the states that are stable or nearly so in a larger supercell, of 200 atoms whose images lie 14.2 Å apart, but not every run there finished and came to rest. So they all keep the first cell's energies.", "An electron that might trap itself beside it wasn't sought.", "Every value leaves out spin–orbit coupling, which in r²SCAN hardly changes the host's gap.", "The host was relaxed with its symmetry kept. On a coarser k-mesh that both codes took, VASP's gap with the supercell's PAW files differs from our DFT code's in HSE06 by +0.005 eV (+0.1%), and in DD-RSH-CAM by +0.012 eV (+0.2%).", "DD-RSH-CAM's share of exact exchange comes from the electronic permittivity in r²SCAN, and wasn't made self-consistent. Fitted to the screening in the random-phase approximation on r²SCAN's bands, its inverse range is 1.53 Å⁻¹.", "The search can still miss a lower structure. In 91 settled defects of a random sample, twelve further random starting structures at each charge that they held lowered the least energy at some Fermi level by over 0.1 eV in 11, in r²SCAN's first supercell. The median of those falls was 0.4 eV (17% of the gap), and the largest 1.9 eV. Counting unstable charges too, 27 of 424 states fell by over 0.1 eV. This record's values include no such further random structures.", "To scale any error here, 0.1 eV is 1.9% of this crystal's gap in HSE06. The tests and other runs of ours that the methods' notes cite mostly used earlier builds of the programs."], "on r²SCAN": ["Aligned by the mean electrostatic potential, HSE06's valence-band top lies 0.78 eV below r²SCAN's, and its conduction-band bottom 0.14 eV above r²SCAN's, whose gap is 4.39 eV with the supercell's settings. Unless it is said below, a deep level stays put while those edges move, so its depth changes by that edge's shift.", "The charges' crossing (+2/0) lies 0.25 eV above the valence-band top.", "At a charge of 0, it has 11 O at 2.37 to 2.88 Å, where La had 12 O at 2.52 to 2.85 Å (of which 1 O is now 2.90 Å away). At a charge of +2, it has 10 O at 2.28 to 2.83 Å, where La had 12 O at 2.52 to 2.85 Å (of which 2 O are now 2.96 to 3.27 Å away), and lies 0.3 Å off the site, and one O atom has moved 1.1 Å towards the defect's site, and two O have formed a bond of 1.52 Å. At a charge of +1 the defect has the localised hole. It is shared by two O, which close from 2.67 to 2.49 Å and hold 40% and 27% of its orbital.", "The following capture's numbers are only for information, and aren't settled, since the energy of one of its two charges isn't. At a charge of +1 the defect can capture an electron from the conduction-band bottom, which frees 4.91 eV. The atoms then move, by 3.5 amu^½ Å in mass-weighted distance, and give 0.92 eV to phonons, so the emission peaks at 3.99 eV. Of that relaxation, 0.36 eV is the correction for the cell's size, mostly for the ions' polarisation beyond it. The motion and its forces are only those within the cell. By the forces that set off that motion, the phonons' mean energy is 59 meV, and so the Huang–Rhys factor is 16. That makes the band 0.55 eV wide at half its height in the cold, and 0.61 eV at 300 K. The two states' parabolas cross 4.3 eV up, which is the classical barrier to capture without light. Any error in HSE06's gap passes into these energies.", "The 4f electrons of Er are held in the core, so any band edge, level or trapping that they would bring is left out. Much of the conduction-band bottom lies on La, whose 4f levels r²SCAN misplaces, so the defect's levels are less sure than usual.", "A hole traps itself beside it by 0.41 eV, and in the perfect crystal by 0.36 eV, so the defect hardly binds it, and the energy and levels at a charge of +1 aren't counted. Whether a charge more positive than 0 is stable isn't known, since that turns on an energy that this method can't give.", "These numbers aren't settled, and are only for information. With the Fermi level at the valence-band top, the formation energy came out at 0.01 eV at a charge of +2 and 0.10 eV at +1. A localised carrier's energy is from an orbital of the distorted cell without it, and moves with its band edge from r²SCAN to HSE06. Counted from the valence-band top, the runs put the level (+2/+1) at 0.09 eV and the level (+1/0) at 0.41 eV.", "HSE06 often makes so wide a gap too narrow, by a few tenths of an eV or, in the widest, by over 2 eV, so levels may lie further from one edge or both than is given, and one just inside the true gap may be missed. The edges' error also passes into the formation energies of charged states, and of those with a shallow or localised carrier.", "The formation energies count from the elements at 0 K, and not from a real growth, since a compound that limits that is held out so that predictions can be checked on it. So they don't tell how readily the defect forms, and may be below zero.", "Between the charges +2 and 0 this Er's Bader charge changes by only 0.01 e, so the carriers that make that difference probably lie mostly on the host's atoms.", "This Er has no valence electron left to give once the defect's charge is 0, so at +2 the further holes are on the host's atoms.", "Only the nearest neighbours are listed, so longer bonds may be left out."], "on HSE06": ["Our DFT code then relaxed the perfect cell and three of the defect's structures in HSE06, on the same lattice. The perfect cell's atoms moved by up to 0.03 Å, which gained 0.03 eV, and the defect's structures were given the same moves beforehand. The valence-band top and the gap of 5.48 eV are HSE06's by our DFT code for the crystal's own cell, whose atoms were relaxed likewise, but on a k-mesh and with its symmetry kept. That widened the gap by 0.16 eV.", "At each structure's end our DFT code searched for a lower electronic state, with the net spin free. The atoms were held in that search, so it can miss a state that is lower only once they have moved. For the states that count it found none more than 0.03 eV lower.", "Its levels in HSE06 aren't settled, since the study in r²SCAN, with self-interaction taken out, traps a hole on it, and the hybrid binds it less than that study does, and by under 0.6 eV if at all, starting from a structure from that study.", "Counting from the valence-band top, the study from r²SCAN's energies, in HSE06's gap of 5.32 eV on r²SCAN's structure, has (+2/+1) unsettled at 0.09 eV; (+1/0) at 0.41 eV. That study's energy at a charge of +1 isn't plain r²SCAN's, whose self-interaction tends to spread a carrier. The trapped hole's energy is taken from its orbital, as calculated in the same structure without that carrier. Not all of that study's levels are settled.", "These further numbers aren't settled. By HSE06's own states, at +2, +1 and 0, the metastable (+1/0) lies 0.07 eV above the valence-band top, and (+2/0) lies 0.31 eV above the valence-band top."], "on DD-RSH-CAM": ["Our DFT code then relaxed the perfect cell and three of the defect's structures in DD-RSH-CAM, on the same lattice. The perfect cell's atoms moved by up to 0.02 Å, which gained 0.02 eV, and the defect's structures were given the same moves beforehand. The valence-band top and the gap of 6.42 eV are DD-RSH-CAM's by our DFT code for the crystal's own cell, whose atoms were relaxed likewise, but on a k-mesh and with its symmetry kept. That widened the gap by 0.10 eV. DD-RSH-CAM's share of exact exchange falls from 100% at short range to 23% at long range, which is the inverse of the crystal's electronic permittivity, and is half way between at 0.3 Å.", "The study in r²SCAN has these doubts. A hole traps itself beside it by 0.41 eV, and in the perfect crystal by 0.36 eV, so the defect hardly binds it, and the energy and levels at a charge of +1 aren't counted. Whether a charge more positive than 0 is stable isn't known, since that turns on an energy that this method can't give. The hybrid started only from its structures, so a level beside a charge of +1 isn't settled here either.", "At each structure's end our DFT code searched for a lower electronic state, with the net spin free. The atoms were held in that search, so it can miss a state that is lower only once they have moved. For the states that count it found none more than 0.03 eV lower.", "As the Fermi level rises through the gap, the defect's charge seems to go from +2 to 0. (+2/0) isn't settled, and came out 1.10 eV above the valence-band top and 5.32 eV below the conduction-band bottom. It takes more than one electron at once (negative U), and there the charge +1 lies 0.30 eV higher. No negative state was found to be stable in the gap.", "Counting from the valence-band top, the study from r²SCAN's energies, in HSE06's gap of 5.3 eV, has (+2/+1) unsettled at 0.09 eV; (+1/0) at 0.41 eV. That puts (+1/0) 4.91 eV below HSE06's conduction-band bottom. That study's energy at a charge of +1 isn't plain r²SCAN's, whose self-interaction tends to spread a carrier. The trapped hole's energy is taken from its orbital, as calculated in the same structure without that carrier. Not all of that study's levels are settled.", "At a charge of 0, it has 12 O at 2.38 to 2.88 Å, where La had 12 O at 2.51 to 2.86 Å. At a charge of +2, it has 10 O at 2.32 to 2.86 Å, where La had 12 O at 2.51 to 2.86 Å (of which 2 O are now 2.96 to 3.26 Å away), and lies 0.3 Å off the site, and one O atom has moved 1.2 Å off its site, and two O have formed a bond of 1.46 Å.", "The defect's own relaxation in DD-RSH-CAM gained 0.09 eV at +2, 0.08 eV at +1 and 0.03 eV at 0. With self-interaction taken out, the study in r²SCAN traps a hole 0.41 eV from the valence-band top, at a charge of +1. Methods can differ by half an eV or more on such a carrier, even on one structure.", "The following capture's numbers are only for information, and aren't settled, since one of its two states isn't counted as stable. At a charge of +2 the defect can capture an electron from the conduction-band bottom, which frees 5.03 eV. The atoms then move, by 7.6 amu^½ Å in mass-weighted distance, and give 4.59 eV to phonons, so the emission peaks at 0.44 eV. Of that relaxation, 0.37 eV is the correction for the cell's size, mostly for the ions' polarisation beyond it. The motion and its forces are only those within the cell. Any error in DD-RSH-CAM's gap passes into these energies. So this capture's relaxation may include a step from one well to another, which one pair of parabolas doesn't describe, and no phonon energy, Huang–Rhys factor, barrier or width is given. This capture is at the level (+2/+1), 1.39 eV above the valence-band top and 5.03 eV below the conduction-band bottom. That isn't among the levels above, since the state at a charge of +1 misses being stable by 0.30 eV where it comes nearest. In that state, with one unpaired electron and 62% of the atoms' spin on one O, it has 10 O at 2.39 to 3.02 Å, where La had 12 O at 2.51 to 2.86 Å (of which 2 O are now 2.92 Å away).", "The 4f electrons of Er are held in the core, so any band edge, level or trapping that they would bring is left out. Much of the conduction-band bottom lies on La, whose 4f levels r²SCAN misplaces, so the defect's levels are less sure than usual.", "In our tests on oxides of Zn, Cd or main-group metals, DD-RSH-CAM's gap was usually wider than the measured one, in nine of them by 0.7 eV on average. So this gap may be too wide, and levels may lie nearer one edge or both than is given.", "At a charge of +2, some of the holes are in a bond between the host's own O atoms. In DD-RSH-CAM the lowest such bond that we found in the perfect crystal, calculated likewise, has its own level (+2/0) 0.89 eV above the valence-band top.", "This Er has no valence electron left to give once the defect's charge is 0, so at +2 the further holes are on the host's atoms.", "Only the nearest neighbours are listed, so longer bonds may be left out."]}, "run_times": ["HSE06 single point, with a search for lower states, in our DFT code (80 atoms): 240 s on 8 vCPUs (AMD EPYC).", "HSE06 relaxation, with a search for lower states, in our DFT code, 4 runs (80 atoms): 300 to 1,912 s each on 8 vCPUs (AMD EPYC, Intel Xeon).", "HSE06 band edges of the host in our DFT code (10 atoms): 9 s on 16 vCPUs (AMD EPYC).", "HSE06 relaxation of the host's own cell in our DFT code (10 atoms): 35 s on 8 vCPUs (Intel Xeon).", "HSE06 band edges of the host in our DFT code (10 atoms): 36 s on 8 vCPUs (Intel Xeon).", "DD-RSH-CAM single point, with a search for lower states, in our DFT code, 2 runs (80 atoms): 349 to 553 s each on 8 vCPUs (AMD EPYC, Intel Xeon).", "DD-RSH-CAM relaxation, with a search for lower states, in our DFT code, 4 runs (80 atoms): 354 to 2,738 s each on 8 vCPUs (AMD EPYC, Intel Xeon).", "DD-RSH-CAM band edges of the host in our DFT code (10 atoms): 19 s on 16 vCPUs (AMD EPYC).", "DD-RSH-CAM relaxation of the host's own cell in our DFT code (10 atoms): 54 s on 8 vCPUs (Intel Xeon).", "DD-RSH-CAM band edges of the host in our DFT code (10 atoms): 38 s on 8 vCPUs (AMD EPYC).", "r²SCAN single point, with a search for lower states, in our DFT code, 4 runs (80 atoms): 42 to 113 s each on 8 vCPUs (AMD EPYC, Intel Xeon).", "r²SCAN single point of a reference in our DFT code, 2 runs (2 to 4 atoms): 5 s each on 8 vCPUs (AMD EPYC)."]}